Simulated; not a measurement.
{"defect": "a vacancy of O", "passivant": "H", "place": "0.5 Å into the amorphous SiO₂ from interface 1, Si(001) under SiO₂", "stack": "SiO₂ on Si(001)", "series": ["H at the O vacancy of amorphous SiO₂ in a stack of SiO₂ on Si(001), by its depth at interface 1, Si(001) under SiO₂"], "model": "The clean cell has 258 atoms and is 12.2 × 12.2 Å in the plane. It repeats 18 Å of Si and 12 Å of amorphous SiO₂, with no vacuum. In the plane the Si has r²SCAN's lattice constant (a = 5.444 Å). The film is one small, fully bonded network of about 2.3 g/cm³, which stands in for the glass. The channel's atoms with one, two and three bonds to O number 2, 6 and 2 at interface 1, and 4, 5 and 2 at interface 2. The cell is one of 48 networks that were annealed by switching bonds under a model of springs, with six H atoms on chosen sorts of site. The learned potential PET-MAD relaxed the lowest, and r²SCAN chose among eight for a low energy, a clean gap, a small field in the channel and a usual density. The cell was aged until 47 anneals and pushes with PET-MAD proposed nothing that r²SCAN put 0.01 eV lower. r²SCAN then relaxed its atoms and its period. A real interface has many local structures, and this is only one.", "method": "Plane-wave PAW DFT in our DFT code, with waves that fade out about a cutoff of 510 eV and end at 561, the one k-point (¼, ¼, ¼) and 0.01 eV of Gaussian smearing. The meta-GGA r²SCAN and the screened hybrid HSE06 each relaxed all the atoms, at a fixed lattice. The learned potential PET-MAD, which knows no charge, relaxed 48 starts of the bare defect and 48 with the passivant, and proposed their forms. Rough neutral single points, and then the relaxed states' orbitals, suggested which charges could be stable with the Fermi level between about -1.6 and 2.7 eV on HSE06's scale below. No charge past ±4 was tried, nor past ±2 in a cell that differs from the clean one only by an O atom or an added H. r²SCAN relaxed the likeliest forms, and any that were built by rule, with the charge +2, +1 or 0 when bare and +3, +2, +1, 0 or −1 with the passivant. In each charge that the bare defect or the passivated one held, it also relaxed any new form among the lowest two that another learned potential found from those forms and 32 or more distortions. For the bare and the passivated defect that search had two rounds, whose starts and forms are counted together, repeats included. The second had more and other distortions, and handed up to twice as many forms to r²SCAN. HSE06 relaxed the lowest of them, and further starts. Each charge's lowest state was then solved again with a free spin and a search for lower electronic states. A charge counts only if it stays at the defect, and its periodic images are removed by this study's own solution of Komsa and Pasquarello's model for layered dielectrics. The single points are only of the charges that HSE06 holds. So small a cell can't show a shallow level. A layer's band edges are calculated apart, in the same functional on a k-mesh, and lined up by the potential at its inner atoms. They are the bulk material's, and lack a thin layer's confinement, though a monolayer's are those of the lone sheet. A crystal's have r²SCAN's shift from spin–orbit coupling, which nothing else has, and a glass's lie in the tails of its bands. No energy has vibrations or temperature.", "known_errors": "Against 10 measured activation energies of H₂'s reaction with dangling bonds and of the H's loss, with zero-point terms, HSE06 was 0.35 eV off on average (16% of their size). That missed our marks, but beat predicting no change between like cases. The others' mean misses were: HISS 0.36 eV (17%), r²SCAN 0.39 eV (18%). At the Si and Ge of a channel, its barriers counted from H₂ in the gas were on average 0.33 eV too low (21%), and its energies to free an H atom 0.48 eV too high (18%). Some of the measured barriers count from H₂ dissolved in the oxide, which could move that first error by 0.1 eV (6%) either way. Those are all in Si, SiGe, SiC or SiO₂, and no other material's, passivant's or step's energy was checked. r²SCAN's anharmonic X–H stretches were on average 2.6% from 12 measured ones, some of them on free surfaces. That failed our check, as it did no better between like cases than predicting no change. Against 10 measured levels of dangling bonds at Si and SiC under SiO₂, HSE06 was 0.58 eV off on average (28% of the gap). That failed our check, as it did no better between like cases than predicting no change. On Si its +1/0 levels were on average 0.31 eV too low (28%), and its 0/−1 levels 0.13 eV too high (12%). On SiC those of a C adatom over a second-layer C, which may not be the measured centre, were 2.01 eV too high (62%). Against 46 measured levels of main-group defects in bulk crystals, placed in the middle of such stacks' channels, HSE06 gave a value for 43, and was 0.13 eV off on average (7% of the gap). That missed our marks, but beat predicting no change between like cases. Against 24 measured levels of transition metals placed likewise, HSE06 was 0.18 eV off on average (13% of the gap). That passed our check. Against 9 measured levels in insulators, which are less surely assigned, HSE06 gave a value for 7, and was 0.54 eV off on average (8% of the insulator's calculated gap), mostly too low. That missed our marks, but beat predicting no change between like cases. Against 36 measured valence offsets at insulators, HSE06 was 0.73 eV off on average (36% of their size), mostly too low. That missed our marks, but beat predicting no change between like cases. HSE06's isotropic hyperfine couplings were a median of 22% from 9 measured ones. That missed our marks, but beat predicting no change between like cases. This stack's HSE06 barrier for holes from Si into amorphous SiO₂, as a mean over its interfaces, is 0.74 eV (17%) under the median of 4 laboratories' measurements. This stack's HSE06 barrier for electrons from the valence edge of Si into amorphous SiO₂, as a mean over its interfaces, is 0.49 eV (12%) under the median of 2 laboratories' measurements. A 4×4 k-mesh moved r²SCAN's formation energies of seven defects by up to 0.03 eV (about 1%) in a stack on Si that is 12 Å wide, and a Si vacancy's by 0.18 eV (about 5%) in one of 11 Å. The search for forms had one round unless the method says two, and it can miss a lower one, above all in a glass. After one round, a harder search put some charge over 0.1 eV lower in r²SCAN in 18 of 70 random defects, by 0.55 eV on average (19% of those formation energies) and up to 1.3. After two, a third round did so in 8 of 50 others, by 0.47 eV on average (23% of those formation energies) and up to 1.0. A state with fewer than two unpaired electrons had our DFT code's light search for lower electronic states, and its standard one lowered none of 180 such states. In 139 defects, VASP's r²SCAN levels on the same structures differed by 0.02 eV on average (0.8% of the first layer's HSE06 gap). In 73 cases drawn at random, a wider search from another seed found a passivated form over 0.1 eV lower in r²SCAN for 21, by up to 3.44 eV (74% of its binding energy). In 69 cases, VASP's r²SCAN binding energy on the same structures differed by 0.03 eV on average (0.5%).", "notes": ["In HSE06's charge +3 the passivant has left the vacancy's neighbours, and bonds only to O251. That charge's energies and levels are those of the open vacancy with the passivant beside it.", "In HSE06's charge +2 the passivant has left the vacancy's neighbours, and bonds only to O251. That charge's energies and levels are those of the open vacancy with the passivant beside it.", "The lone interstitial: In HSE06's charge +1 it brings the new bond O223–H259. In HSE06's charge −1 it brings the new bonds O140–Si149 and H141–H259. In HSE06's charge −1 one of the stack's own H atoms has left its bond (O140–H141) to form H₂, which makes another defect. Its energy and levels include that reaction.", "At a level outside the gap of Si, one of the two charges would in time give its carrier to those bands. It stays at the defect here, since this thin cell's gap is wider or its own atoms hold it.", "Bare: The defect may have further levels in its own layer's wider gap, since a charge whose orbital lies in the bands of Si can't be kept on it here.", "With the passivant: In HSE06's charge +3 and +2 the defect's rebonding has left Si121 short of a bond, about 4 Å away and 1.6 Å into the Si from interface 1, Si(001) under SiO₂. A carrier on such an atom counts as staying at the defect, but the place given and the model of the images don't follow it there. ", "With the passivant: The defect may have further levels in its own layer's wider gap, since a charge whose orbital lies in the bands of Si can't be kept on it here.", "The interstitial H that some binding energies count from isn't at the named place in every charge. In HSE06 its charge +1 lies 5.7 Å into the amorphous SiO₂ and its charge −1 lies 5.5 Å into the amorphous SiO₂."], "conventions": "Edges, levels and orbitals count from each functional's own valence edge of Si, where that layer comes nearest to the bare defect, though a lone interstitial inside that layer counts from the edge at its own place. A built-in field makes that edge vary with depth, which moves any energy that changes the charge. A binding energy is what it takes to remove the passivant, and a reaction energy is negative where passivation gives energy off. An energy at an edge or at mid-gap has the Fermi level there in Si, and each defect in its lowest held charge. Atoms keep their numbers in the clean stack, added ones follow those, and z runs across the layers. Each near atom is at its periodic image nearest the defect, so a bond may cross the cell's edge. An IAO charge is an atom's charge in our DFT code's intrinsic atomic orbitals.", "band_edges_eV": {"HSE06": {"Si": {"valence": 0.0, "conduction": 1.13}, "amorphous SiO₂": {"valence": -3.61, "conduction": 3.87}}, "HISS": {"Si": {"valence": 0.0, "conduction": 1.41}, "amorphous SiO₂": {"valence": -4.1, "conduction": 4.44}}, "TASK": {"Si": {"valence": 0.0, "conduction": 1.0}, "amorphous SiO₂": {"valence": -3.4, "conduction": 5.1}}, "r²SCAN": {"Si": {"valence": 0.0, "conduction": 0.76}, "amorphous SiO₂": {"valence": -3.02, "conduction": 3.34}}, "G₀W₀ from HSE06, in the bulk crystal, on HSE06's scale, with no like correction to the defect's levels": {"known_error": "G₀W₀'s edges aren't shown to be better than the hybrids'. It has no vertex terms or vibrations, its gap of Si is 1.41 eV, or 26% over the 1.12 measured at room temperature, and a start from r²SCAN made seven crystals' gaps 6 to 15% narrower.", "Si": {"valence": -0.55, "conduction": 0.86}}}, "binding_energy_eV": {"against a free H atom": {"with both in charge +2": {"HSE06": 1.26, "HISS": 1.28}, "with both in charge +1": {"HSE06": 4.36, "HISS": 4.49, "r²SCAN": 4.39}, "with both in charge 0": {"HSE06": 1.12, "HISS": 1.16, "r²SCAN": 1.27}, "at the valence edge": {"HSE06": 2.08, "HISS": 2.29, "r²SCAN": 1.95}, "at mid-gap": {"HSE06": 1.52, "HISS": 1.59, "r²SCAN": 1.57}, "at the conduction edge": {"HSE06": 1.25, "HISS": 1.2, "r²SCAN": 1.28}}, "against interstitial H, as found at one place 2.3 Å into the amorphous SiO₂": {"at the valence edge, where HSE06 gives that the charge +1": {"HSE06": 0.76, "r²SCAN": 0.89}, "at mid-gap, where HSE06 gives that the charge +1": {"HSE06": 0.76, "r²SCAN": 0.75}, "at the conduction edge, where HSE06 gives that the charge −1": {"HSE06": 0.22, "r²SCAN": 0.08}}}, "reaction_energy_at_mid-gap_eV": {"exchanging atoms with H₂ molecules": {"HSE06": 0.74, "HISS": 0.67, "r²SCAN": 0.76}}, "effect on the gap of Si": {"bare, it is neutral across the gap; with the passivant, it has a deep level in the gap": ["HSE06", "HISS", "TASK", "r²SCAN"]}, "lowest_held_charges_as_the_Fermi_level_rises_through_that_gap": {"bare": {"HSE06": ["0"], "HISS": ["0"], "TASK": ["0"], "r²SCAN": ["0"]}, "passivated": {"HSE06": ["+1", "0", "−1"], "HISS": ["+1", "0", "−1"], "TASK": ["+1", "−1"], "r²SCAN": ["+1", "0", "−1"]}}, "charge_transition_levels_eV": {"bare": {"+2/+1, which are never the lowest together in HSE06": {"HSE06": 0.2, "HISS": 0.31, "TASK": -0.14, "r²SCAN": -0.08}, "+2/0": {"HSE06": -1.04, "HISS": -0.95, "TASK": -1.48, "r²SCAN": -1.26}, "+1/0, which are never the lowest together in HSE06": {"HSE06": -2.27, "HISS": -2.2, "TASK": -2.81, "r²SCAN": -2.44}}, "passivated": {"+3/+2, which are never the lowest together in HSE06": {"HSE06": -0.03, "HISS": 0.04}, "+2/+1, which are never the lowest together in HSE06": {"HSE06": -2.9, "HISS": -2.9, "TASK": -3.58, "r²SCAN": -3.09}, "+1/0": {"HSE06": 0.97, "HISS": 1.13, "TASK": 0.78, "r²SCAN": 0.68}, "0/−1": {"HSE06": 0.99, "TASK": 0.62, "r²SCAN": 0.75}}}, "agreement_of_the_functionals": {"spread_of_the_binding_energy_at_mid-gap": "0.07 eV, or 5% of HSE06's binding energy", "all_give_the_reaction_with_the_elements_one_sign": true}, "bare_at_mid-gap_in_HSE06": [{"charge": "0", "net_spin_moment_mu_B": 0, "atoms": [{"atom": "Si158", "bonds_angstrom": {"O225": 1.615, "O189": 1.621, "O238": 1.625, "Si130": 2.37}, "bond_angles_degrees": [90.7, 107.0, 107.7, 109.0, 114.7, 124.6], "iao_charge": 1.44, "iao_charge_in_the_clean_stack": 1.83}, {"atom": "Si130", "bonds_angstrom": {"O181": 1.648, "Si120": 2.364, "Si158": 2.37, "Si111": 2.391}, "bond_angles_degrees": [100.2, 106.7, 108.6, 109.7, 110.7, 119.1], "iao_charge": 0.53, "iao_charge_in_the_clean_stack": 1.1}], "distances_across_the_defect_angstrom": {"Si158–Si130": 2.37}, "new_bonds_angstrom": {"Si130–Si158": 2.37}, "largest_move_of_a_host_atom_angstrom": {"within 5 Å": 0.53, "beyond": 0.22}, "included_correction_for_periodic_images_eV": 0.0}], "passivated_in_HSE06": [{"charge": "+3", "net_spin_moment_mu_B": 0, "atoms": [{"atom": "H259", "bonds_angstrom": {"O251": 0.986}, "iao_charge": 0.42}, {"atom": "Si158", "bonds_angstrom": {"O238": 1.6, "O225": 1.623, "O196": 1.631, "O189": 1.645}, "bond_angles_degrees": [102.8, 103.7, 108.7, 111.5, 112.1, 117.1], "iao_charge": 1.82, "iao_charge_in_the_clean_stack": 1.83}, {"atom": "Si130", "bonds_angstrom": {"O181": 1.606, "Si111": 2.286, "Si120": 2.29}, "bond_angles_degrees": [114.9, 115.7, 121.5], "iao_charge": 0.85, "iao_charge_in_the_clean_stack": 1.1}, {"atom": "Si121", "bonds_angstrom": {"O189": 1.633, "Si114": 2.267, "Si119": 2.327}, "bond_angles_degrees": [108.4, 120.6, 129.1], "iao_charge": 0.83, "iao_charge_in_the_clean_stack": 1.06}, {"atom": "O196", "bonds_angstrom": {"Si158": 1.631, "Si166": 1.65}, "bond_angles_degrees": [163.5], "iao_charge": -0.92, "iao_charge_in_the_clean_stack": -0.91}], "distances_across_the_defect_angstrom": {"Si158–Si130": 4.45}, "new_bonds_angstrom": {"Si158–O196": 1.63, "O251–H259": 0.99}, "broken_bonds_angstrom": {"Si121–O196": 2.88}, "largest_move_of_a_host_atom_angstrom": {"within 5 Å": 1.74, "beyond": 0.61}, "localised_orbitals": [{"eV": 0.25, "spin": "both", "filling": 0.0, "share_on_the_near_atoms": 0.47, "largest_shares": {"Si130": 0.37}}], "included_correction_for_periodic_images_eV": 0.67}, {"charge": "+2", "net_spin_moment_mu_B": 1, "atoms": [{"atom": "H259", "bonds_angstrom": {"O251": 0.989}, "iao_charge": 0.42}, {"atom": "Si158", "bonds_angstrom": {"O238": 1.601, "O196": 1.622, "O225": 1.629, "O189": 1.631}, "bond_angles_degrees": [103.5, 105.3, 108.4, 110.7, 111.0, 117.2], "iao_charge": 1.82, "iao_charge_in_the_clean_stack": 1.83}, {"atom": "Si130", "bonds_angstrom": {"O181": 1.644, "Si120": 2.352, "Si111": 2.355}, "bond_angles_degrees": [105.5, 108.8, 109.3], "iao_charge": 0.56, "iao_charge_in_the_clean_stack": 1.1}, {"atom": "Si121", "bonds_angstrom": {"O189": 1.623, "Si114": 2.264, "Si119": 2.321}, "bond_angles_degrees": [106.9, 121.4, 130.2], "iao_charge": 0.82, "iao_charge_in_the_clean_stack": 1.06}, {"atom": "O196", "bonds_angstrom": {"Si158": 1.622, "Si166": 1.639}, "bond_angles_degrees": [167.0], "iao_charge": -0.93, "iao_charge_in_the_clean_stack": -0.91}], "distances_across_the_defect_angstrom": {"Si158–Si130": 4.14}, "new_bonds_angstrom": {"Si158–O196": 1.62, "O251–H259": 0.99}, "broken_bonds_angstrom": {"Si121–O196": 3.05}, "largest_move_of_a_host_atom_angstrom": {"within 5 Å": 1.75, "beyond": 0.61}, "hirshfeld_spins": {"Si130": 0.57}, "hyperfine_couplings_MHz": [{"atom": "Si130", "isotope": "Si-29", "isotropic": -583.5, "principal_values": [-709.2, -523.2, -518.1]}, {"atom": "O181", "isotope": "O-17", "isotropic": -53.2, "principal_values": [-68.1, -46.1, -45.2]}, {"atom": "Si120", "isotope": "Si-29", "isotropic": -38.0, "principal_values": [-52.6, -31.4, -30.0]}, {"atom": "Si111", "isotope": "Si-29", "isotropic": -34.9, "principal_values": [-48.7, -28.7, -27.1]}], "localised_orbitals": [{"eV": 1.05, "spin": "down", "filling": 0.0, "share_on_the_near_atoms": 0.39, "largest_shares": {"Si130": 0.31, "Si120": 0.07, "Si111": 0.06}}], "included_correction_for_periodic_images_eV": 0.4}, {"charge": "+1", "net_spin_moment_mu_B": 0, "atoms": [{"atom": "H259", "bonds_angstrom": {"Si158": 1.55, "Si130": 1.782}, "bond_angles_degrees": [129.6], "iao_charge": -0.18}, {"atom": "Si158", "bonds_angstrom": {"H259": 1.55, "O225": 1.58, "O238": 1.587, "O189": 1.596}, "bond_angles_degrees": [99.4, 106.1, 107.6, 112.0, 113.4, 116.4], "iao_charge": 1.7, "iao_charge_in_the_clean_stack": 1.83}, {"atom": "Si130", "bonds_angstrom": {"O181": 1.616, "H259": 1.782, "Si120": 2.318, "Si111": 2.334}, "bond_angles_degrees": [85.7, 109.8, 112.2, 113.8, 114.6, 118.3], "iao_charge": 0.83, "iao_charge_in_the_clean_stack": 1.1}], "distances_across_the_defect_angstrom": {"Si158–Si130": 3.02}, "new_bonds_angstrom": {"Si130–H259": 1.78, "Si158–H259": 1.55}, "largest_move_of_a_host_atom_angstrom": {"beyond": 0.11}, "included_correction_for_periodic_images_eV": 0.09, "near_atoms_angstrom": {"H259": [-0.03, -0.06, -0.41], "Si158": [-1.45, 0.13], "Si130": [-0.01, 0.57, -2.07], "O225": [1.27, -1.24, 1.41], "O181": [-0.51, 1.97, -1.42], "O238": [-0.98, -2.26, 0.33], "O189": [1.2, -1.14], "O243": [-0.01, -0.07, 3.34], "Si165": [1.4, -0.73, 2.96], "O195": [-3.41, -0.16, -0.79], "Si120": [-1.64, -0.5, -3.33], "Si111": [2.03, 0.7, -3.19], "O255": [-3.44, 1.02, 1.51], "O140": [2.55, 3.05], "O183": [3.96, 0.61, -0.52], "Si128": [-0.98, 3.5, -1.9], "Si126": [-3.38, -1.23, -2.02], "H141": [3.3, 0.28, 2.46], "Si121": [1.54, -3.47, -1.78]}}, {"charge": "0", "net_spin_moment_mu_B": 1, "atoms": [{"atom": "H259", "iao_charge": -0.15}, {"atom": "Si158", "bonds_angstrom": {"O238": 1.609, "O225": 1.609, "O189": 1.626}, "bond_angles_degrees": [106.7, 106.8, 107.2, 108.3, 113.5, 114.5], "iao_charge": 1.54, "iao_charge_in_the_clean_stack": 1.83}, {"atom": "Si130", "bonds_angstrom": {"O181": 1.649, "Si120": 2.308, "Si111": 2.319}, "bond_angles_degrees": [110.5, 111.2, 113.0], "iao_charge": 0.54, "iao_charge_in_the_clean_stack": 1.1}], "distances_across_the_defect_angstrom": {"Si158–Si130": 3.11}, "largest_move_of_a_host_atom_angstrom": {"within 5 Å": 0.27, "beyond": 0.1}, "hirshfeld_spins": {"Si130": 0.46}, "hyperfine_couplings_MHz": [{"atom": "Si130", "isotope": "Si-29", "isotropic": -540.7, "principal_values": [-668.1, -479.5, -474.4]}, {"atom": "H259", "isotope": "H-1", "isotropic": 53.7, "principal_values": [44.6, 47.8, 68.8]}, {"atom": "Si158", "isotope": "Si-29", "isotropic": -46.8, "principal_values": [-54.8, -43.1, -42.6]}, {"atom": "O181", "isotope": "O-17", "isotropic": -34.2, "principal_values": [-45.0, -29.2, -28.5]}], "localised_orbitals": [{"eV": 0.54, "spin": "up", "filling": 1.0, "share_on_the_near_atoms": 0.72, "largest_shares": {"Si130": 0.36, "H259": 0.09, "Si120": 0.07, "Si111": 0.07}}], "included_correction_for_periodic_images_eV": 0.0}, {"charge": "−1", "net_spin_moment_mu_B": 0, "atoms": [{"atom": "H259", "bonds_angstrom": {"Si130": 1.506}, "iao_charge": -0.16}, {"atom": "Si158", "bonds_angstrom": {"O189": 1.619, "O238": 1.63, "O225": 1.631, "Si130": 2.354}, "bond_angles_degrees": [97.5, 105.4, 106.7, 107.5, 111.0, 126.6], "iao_charge": 1.41, "iao_charge_in_the_clean_stack": 1.83}, {"atom": "Si130", "bonds_angstrom": {"H259": 1.506, "O181": 1.654, "Si158": 2.354, "Si111": 2.401}, "bond_angles_degrees": [99.5, 99.8, 100.4, 109.7, 115.4, 126.2], "iao_charge": 0.58, "iao_charge_in_the_clean_stack": 1.1}, {"atom": "Si120", "bonds_angstrom": {"Si126": 2.294, "Si109": 2.342, "Si107": 2.351}, "bond_angles_degrees": [96.6, 99.3, 107.1], "iao_charge": -0.35, "iao_charge_in_the_clean_stack": -0.2}], "distances_across_the_defect_angstrom": {"Si158–Si130": 2.35}, "new_bonds_angstrom": {"Si130–Si158": 2.35, "Si130–H259": 1.51}, "broken_bonds_angstrom": {"Si120–Si130": 3.0}, "largest_move_of_a_host_atom_angstrom": {"within 5 Å": 0.9, "beyond": 0.18}, "localised_orbitals": [{"eV": 0.63, "spin": "both", "filling": 1.0, "share_on_the_near_atoms": 0.52, "largest_shares": {"Si120": 0.29, "Si126": 0.05, "Si111": 0.05, "Si130": 0.05}}], "included_correction_for_periodic_images_eV": 0.03}], "hydrogen's_vibrations_in_r²SCAN": {"charge": "+1", "harmonic_modes_of_its_H_with_all_other_atoms_held_per_cm": [743, 1011, 1926], "their_zero_point_energy_eV": {"H": 0.228, "D": 0.161}}, "higher_forms_with_the_passivant": {"charge +3": {"r²SCAN": [{"eV_higher": 0.3, "net_spin_moment_mu_B": 0, "new_bonds_angstrom": {"Si158–O196": 1.6, "O225–H259": 1.07}, "broken_bonds_angstrom": {"Si121–O196": 3.08}}, {"eV_higher": 0.48, "net_spin_moment_mu_B": 0, "new_bonds_angstrom": {"Si158–O196": 1.6, "O238–H259": 0.98}, "broken_bonds_angstrom": {"Si121–O196": 2.97}}]}, "charge +1": {"r²SCAN": [{"eV_higher": 0.61, "net_spin_moment_mu_B": 0, "new_bonds_angstrom": {"Si130–Si158": 2.37, "O181–H259": 0.97}}, {"eV_higher": 0.7, "net_spin_moment_mu_B": 0, "new_bonds_angstrom": {"Si130–Si158": 2.37, "O238–H259": 1.03}}, {"eV_higher": 0.76, "net_spin_moment_mu_B": 0, "new_bonds_angstrom": {"Si130–Si158": 2.39, "O189–H259": 0.98}}, {"eV_higher": 3.48, "net_spin_moment_mu_B": 0, "new_bonds_angstrom": {"Si158–O196": 1.62, "O251–H259": 1.0}, "broken_bonds_angstrom": {"Si121–O196": 3.16}}]}, "charge 0": {"HSE06": [{"eV_higher": 0.24, "net_spin_moment_mu_B": 1, "new_bonds_angstrom": {"Si130–Si158": 2.37, "Si130–H259": 1.49}, "broken_bonds_angstrom": {"Si120–Si130": 3.3}}], "r²SCAN": [{"eV_higher": 0.2, "net_spin_moment_mu_B": 1, "new_bonds_angstrom": {"Si130–Si158": 2.37, "Si130–H259": 1.49}, "broken_bonds_angstrom": {"Si120–Si130": 3.29}}, {"eV_higher": 0.25, "net_spin_moment_mu_B": 1, "new_bonds_angstrom": {"Si158–O196": 1.64}, "broken_bonds_angstrom": {"Si121–O196": 2.99}}, {"eV_higher": 0.87, "net_spin_moment_mu_B": 1, "new_bonds_angstrom": {"Si130–H259": 1.46}}]}, "charge −1": {"HSE06": [{"eV_higher": 0.16, "net_spin_moment_mu_B": 0, "new_bonds_angstrom": {"Si130–Si158": 2.41, "Si158–H259": 1.52}}], "r²SCAN": [{"eV_higher": 0.13, "net_spin_moment_mu_B": 0, "new_bonds_angstrom": {"Si130–Si158": 2.41, "Si158–H259": 1.52}}, {"eV_higher": 0.25, "net_spin_moment_mu_B": 0, "new_bonds_angstrom": {"Si130–Si158": 2.34, "Si130–H259": 1.5}, "broken_bonds_angstrom": {"Si111–Si130": 2.88}}, {"eV_higher": 0.52, "net_spin_moment_mu_B": 0, "new_bonds_angstrom": {"Si158–H259": 1.46}}]}}, "run_times": ["r²SCAN relaxation in our DFT code, 21 runs (258 to 259 atoms): 66 to 1,741 s each on 16 vCPUs (AMD EPYC, AMD EPYC 9755, Intel Xeon, Intel Xeon 6975P-C, Intel Xeon Platinum 8488C).", "search of the defect's forms with the learned potential PET-MAD, 6 runs (257 to 259 atoms): 202 to 494 s each on 16 vCPUs (AMD EPYC, Intel Xeon).", "r²SCAN single point with a search for lower states in our DFT code (258 atoms): 119 s on 16 vCPUs (AMD EPYC).", "r²SCAN rough single points on the proposed forms in our DFT code, 11 runs (257 to 259 atoms): 70 to 226 s each on 16 vCPUs (AMD EPYC 9755, Intel Xeon, Intel Xeon 6975P-C).", "r²SCAN relaxation in our DFT code, 50 runs (257 to 259 atoms): 12 to 31 s each on one H100.", "relaxations with a learned potential, and not DFT, 19 runs (257 to 259 atoms): 7 to 26 s each on one shared H100.", "r²SCAN single point with a search for lower states in our DFT code, 13 runs (257 to 259 atoms): 11 to 21 s each on one H100.", "HSE06 relaxation in our DFT code, 16 runs (257 to 259 atoms): 15 to 42 s each on one H100.", "HSE06 single point with a search for lower states in our DFT code (258 atoms): 34 s on one H200.", "HSE06 single point with a search for lower states in our DFT code, 11 runs (257 to 259 atoms): 34 to 38 s each on one H100.", "HISS single point with a search for lower states in our DFT code, 8 runs (257 to 258 atoms): 48 to 51 s each on one H100.", "HISS single point with a search for lower states in our DFT code (258 atoms): 60 s on one H200.", "TASK single point with a search for lower states in our DFT code, 8 runs (257 to 258 atoms): 11 to 17 s each on one H100.", "TASK single point with a search for lower states in our DFT code (258 atoms): 103 s on 16 vCPUs (AMD EPYC).", "r²SCAN displacements of hydrogen in our DFT code (258 atoms): 313 s on 16 vCPUs (AMD EPYC 9755)."]}